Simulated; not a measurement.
{"formula": "KAlBr4", "space_group": "Pnna", "property": "spin–orbit splittings at the band edges", "method": {"name": "r²SCAN with spin–orbit coupling", "program": "dft", "known_error": "In our tests on 11 semiconductors with no atom heavier than tellurium, r²SCAN's split-off energies were typically 5% under the measured ones (in Carrier and Wei, arXiv:cond-mat/0403409), while its gaps are usually too narrow, and its spin splittings have had only one test against measurement (Sakano et al., arXiv:1205.3005)."}, "notes": ["The bands, and so the gap, were made self-consistent with spin–orbit coupling, with no atom moved.", "The crystal has an inversion, which with time reversal keeps every level twofold, so no band's spins are split.", "The remaining notes are on the crystal's structure and ground state.", "The gap of a halide in r²SCAN+rVV10 is typically 25 to 35% too narrow, by our tests."], "structure": {"cell": {"a": 7.622, "b": 10.12, "c": 10.104}, "sites": [["K", "4d", 0.1751, 0.25, 0.25], ["Al", "4c", 0.25, 0, 0.681], ["Br", "8e", 0.0112, 0.0458, 0.8156], ["Br", "8e", 0.1674, 0.6782, 0.9476]], "relaxed_in": "r²SCAN+rVV10", "starting_structure": "a guess, made by putting other elements into another crystal's structure, and relaxing or resizing it with learned potentials"}, "values": {"r²SCAN_gap_without_the_coupling_eV": 4.88, "r²SCAN_gap_with_the_coupling_eV": 4.84, "valence_top_at": "Γ", "conduction_bottom_at": "Γ", "valence_spin_splitting_meV": 0, "valence_spin_splitting_coefficient_α_eV_Å": 0, "conduction_spin_splitting_meV": 0, "conduction_spin_splitting_coefficient_α_eV_Å": 0}, "ground_state": {"method": "r²SCAN+rVV10", "program": "dft", "energy_above_hull_meV_per_atom": 0, "magnetic_order": "none"}, "notes_on_the_results": {"notes": ["Without the coupling, neither edge is a threefold level that lies clear of the other bands, so no split-off energy is given."]}, "run_times": {"this_property": ["r²SCAN single point (24 atoms, 3×3×3 k-mesh): 11 s on 4 vCPUs (AMD EPYC).", "r²SCAN single point (24 atoms, 54 k-points): 8 s on 16 vCPUs (AMD EPYC).", "r²SCAN single point with band energies (24 atoms, 3×3×3 k-mesh, bands at 47 k-points): 15 s on 16 vCPUs (AMD EPYC).", "r²SCAN single point with band energies (24 atoms, 3×3×3 k-mesh, bands at 4 k-points): 37 s on 4 vCPUs (Intel Xeon).", "r²SCAN+SOC single point with band energies (24 atoms, 3×3×3 k-mesh, with a search for the band edges over many further k-points): 42 s on 16 vCPUs (Intel Xeon).", "Together these used 21 vCPU-minutes."]}}